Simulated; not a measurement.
{"formula": "GaAlAs2", "space_group": "P-4m2", "property": "point defect", "of": {"defect": "Mg on Al's site"}, "method": {"name": "r²SCAN supercell at one k-point, searched from several starting structures in PBEsol, corrected for its size, and set against HSE06's band edges, with the energies of the states that are stable or nearly so from a larger supercell of 96 atoms", "program": "VASP 6.6.1, with our DFT code for the band edges and the permittivity, and pydefect 0.10.1 for the correction", "known_error": "Twenty-four acceptors' levels were 0.26 eV from measured ones on average, and mostly too deep; formation energies were 0.5 eV off for Schottky and Frenkel pairs, nearly all in halides, and a like calculation of neutral oxygen vacancies was 0.8 eV off; those tests had no larger supercell, with which 21 acceptors' error fell from 0.22 to 0.16 eV."}, "notes": ["Charges from +1 to −1 were calculated, in a supercell of 48 atoms whose images lie 10.6 Å apart. There, at one mean-value k-point, away from Γ, VASP relaxed seven defect structures with PBEsol, and then, with r²SCAN, the best at each charge that the defect held. A relaxation stops, often at its first step in the second functional, once it is predicted to gain under 4 meV more in the first or 8 meV in the second, and that gain is counted. One that runs out of steps may have up to 50 meV left. The size correction (after Kumagai and Oba) uses a static permittivity of 11.7 to 11.8 by axis.", "Only the nearest neighbours are listed, so longer bonds may be left out.", "The remaining notes are on the crystal's structure and ground state.", "The gap in r²SCAN is typically 20 to 30% too narrow, by our tests."], "caution": "Some of these results are doubtful; see the notes after them.", "structure": {"cell": {"a": 4.013, "c": 5.668}, "sites": [["Ga", "1a", 0, 0, 0], ["Al", "1c", 0.5, 0.5, 0.5], ["As", "2g", 0, 0.5, 0.2507]], "relaxed_in": "r²SCAN", "starting_structure": "an ordered model of a disordered alloy, made by putting other elements into a structure from the Materials Project or the Crystallography Open Database and relaxing it with the learned potential PET-OMat"}, "values": {"host_band_gap_eV": 1.84, "stable_charges": [0, -1], "transition_levels": [{"charges": "0/-1", "above_valence_band_eV": 0.04, "below_conduction_band_eV": 1.8, "kind": "shallow acceptor"}], "formation_energy_with_fermi_level_at_valence_band_top_eV": {"0": 1.25, "-1": 1.28}, "formation_energy_with_fermi_level_in_mid_gap_eV": 0.36, "growth_for_these_energies": {"favours_the_defect": "most", "chemical_potentials_from_elements_at_0_K_eV": {"Mg": -1.28, "Al": -1.19}, "in_equilibrium_with": ["solid GaAs from the Materials Project", "solid Mg₃As₂ from the Materials Project", "solid MgAs₄ from the Materials Project"]}}, "ground_state": {"method": "r²SCAN", "program": "our DFT code", "energy_above_hull_meV_per_atom": 4, "magnetic_order": "none"}, "notes_on_the_results": {"notes": ["Aligned by the mean electrostatic potential, HSE06's valence-band top lies 0.20 eV below r²SCAN's, and its conduction-band bottom 0.19 eV above r²SCAN's, whose gap is 1.45 eV with the supercell's settings. Unless it is said below, a deep level stays put while those edges move, so its depth changes by that edge's shift.", "With r²SCAN, VASP also relaxed the states that are stable or nearly so in a larger supercell, of 96 atoms whose images lie 13.9 Å apart, and corrected them likewise. That changed their energies by −0.01 eV at −1. The results include those changes, while the structures and any other state's energy are the first cell's. Counting from the valence-band top, the first cell alone gave (0/−1) shallow, about 0.038 eV from the valence-band top by a hydrogen-like model.", "The level (0/−1) is shallow: no deeper state of its hole was found by a search that began in PBEsol, and a hydrogen-like model with a calculated band mass of 0.39 free-electron masses binds it by roughly 0.038 eV.", "At a charge of −1, it has 4 As at 2.54 Å, where Al had 4 As at 2.45 Å.", "These energies put the crystal 4 meV per atom above its competing phases of other formulas, which is within the functional's error, so it is taken as level with them, which narrows the chemical potentials' range or fixes them.", "With the Fermi level less than 0.56 eV below the conduction-band bottom its energy is below zero, so it would form until it had pushed the Fermi level back.", "Another form of this crystal is 1 meV per atom lower, so this one may be unstable to a distortion that this supercell can't hold."]}, "run_times": {"this_property": ["Our DFT code, r²SCAN single point (4 atoms, 96 k-points): 5 s on 4 vCPUs (AMD EPYC).", "Our DFT code, HSE06 single point with band energies (4 atoms, 245 k-points, bands at 2 k-points): 21 s on 16 vCPUs (AMD EPYC).", "Our DFT code, r²SCAN single point with band energies (4 atoms, 245 k-points, bands at 4 k-points): 5 s on 4 vCPUs (AMD EPYC).", "Our DFT code, r²SCAN DFPT Γ-point phonons, permittivity and Born charges with their ground state (4 atoms, 150 k-points, 968-point k-mesh for the density and further k-points of its own for the field's response): 52 s on 4 vCPUs (AMD EPYC).", "pydefect, finite-size charge corrections, 7 runs: 2 to 3 s each on 4 vCPUs (AMD EPYC), summing to 17 s.", "Its runs, timed or not, include those on the perfect crystal, and any on an element, but not those behind its hull of competing phases."]}}